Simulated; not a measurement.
{"fragment": "Al(Me-amd)I", "formula": "AlC4H9N2I", "abbreviations": {"Me-amd": "N,N'-dimethylacetamidinate, C4H9N2"}, "face": "IrAl(110)", "about": "Part of a network of reactions for the thermal atomic layer deposition of IrAl on itself. The slab was cut from the crystal at rev-vdW-DF2's lattice (a = 3.006 Å), and is 6.5 Å thick, with its lowest 50% of atoms held and Al and Ir outermost. In rev-vdW-DF2 it had the lowest surface energy, by only 1 to 3%, of 8 endings of 5 low-index faces that aren't polar, each in its smallest cell, at chemical potentials midway between those of the film's equilibria with its two neighbouring solids. In rev-vdW-DF2's tests of this slab with Cl, CO and an adatom, a finer k-mesh than the energies' moved an energy of adsorption by up to 0.04 eV (2.2%), a wider cell (where the site was the same) by 0.02 eV (1.0%), and more held layers by 0.08 eV (4.1%), where the percentages are of those energies' mean size.", "method": "Plane-wave PAW DFT. rev-vdW-DF2 made the structures and vibrations, from starts that learned potentials proposed, and r²SCAN+rVV10, optB88-vdW and RPBE are single points on those structures. optB88-vdW is close kin to rev-vdW-DF2, so their agreement shows little, and RPBE has no dispersion, so it binds large fragments too weakly. A star marks what is adsorbed. Each fragment is alone in its cell on a clean face, where a film that grows is crowded and rough. Energies are electronic, with no zero-point energy unless they say so. The slab is Al32Ir32, with its lowest 32 atoms held, in a cell of 1.02 nm² by 25 Å, with a dipole correction. Its k-mesh is 2×2 shifted for structures and 3×3 for energies, which are extrapolated from a Gaussian smearing of 0.2 eV. Each energy had a search for lower electronic states. rev-vdW-DF2's also tested for a magnet, and the other methods have spin only where it found one. Free molecules and solids were relaxed in rev-vdW-DF2 too, in cells and meshes of their own, and each method has one cutoff for them and the slab. Atoms count as bonded within 1.22 times the sum of their covalent radii plus 0.1 Å, and hollows of different stacking aren't told apart. Wavenumbers are with the slab held still, so by the reduced mass the stretch of a bond to one of its atoms is too low, by up to about half where that atom is much the lighter.", "search": "The learned potential PET-MAD relaxed 112 starts, which were made by docking it at random sites. It then tried 96 changes to the lowest. Another learned potential relaxed 144 more starts. DFT relaxed 6 of the proposed structures.", "known_errors": ["Against 9 binding energies of H, O and small molecules on Ru, Rh and Ir, derived from measurements, the mean absolute error was 0.33 eV (29% of the mean size) in rev-vdW-DF2, 0.49 (43%) in r²SCAN+rVV10, 0.33 (29%) in optB88-vdW and 0.29 (25%) in RPBE. In rev-vdW-DF2, all of them were too strong. RPBE's error is mostly that of NH₃ and two alkanes, which it binds too weakly or not at all. In rev-vdW-DF2, 7 differences between them of over 0.2 eV (0.61 on average) were 25% off, and 100% had the right sign. So rev-vdW-DF2 missed our pass mark (0.2 eV and 25%, with differences under 50% off and 85% right in sign). Trends between faces are barely tested. No measured case had a halogen, a precursor or a large ligand, or was on Mo or a compound.", "In all 26 whole reactions that were checked against tabulated enthalpies (of metal halides, carbonyls and RuO₄), all four methods put the way from the gaseous precursor to the film too far uphill, by a mean 1.6 to 1.9 eV a molecule (47% to 57% of the mean size). Their spread doesn't show this error, and how it's shared among the steps is unknown.", "A random 75 early fragments were searched again, about three times as hard and from another seed. In rev-vdW-DF2 that found a state over 0.1 eV lower (3% of a mean formation energy) in 6 of them, by at most 0.8 eV. The larger ones among them had had about 50 to 65 starts on PET-MAD, where later ones have 112."], "first_starts_that_became_something_else_on_PET-MAD": {"Al(Me-amd)* + I*": 15}, "formation_energy_eV": {"reaction": "Al(solid) + 4 CH4(g) + 2 NH3(g) + HI(g) → Al(Me-amd)I* + 7 H2(g)", "rev-vdW-DF2": -0.23, "r²SCAN+rVV10": -0.02, "optB88-vdW": -0.5, "RPBE": 1.83, "range": "2.33 eV, 361% of their mean size (0.48 eV without RPBE)", "signs": "differ, but only by RPBE's"}, "in_rev-vdW-DF2": {"bonded": "Al to 2 Al and 1 Ir; I to 1 Ir", "bonds_to_the_slab_Å": {"Al1–Ir(s)": [2.38], "Al1–Al(s)": [3.16, 3.17], "I17–Ir(s)": [2.8]}, "own_bonds_Å": {"Al1–N6": 1.92, "C2–N6": 1.45, "Al1–C7": 2.33, "N6–C7": 1.34, "C7–C8": 1.49, "Al1–N12": 1.92, "C7–N12": 1.34, "N12–C13": 1.45, "Al1–I17": 2.87}, "bader_charge_e": 0.83, "bader_charges_e": {"Al1": 2.14, "C2": 0.36, "N6": -1.37, "C7": 0.97, "C8": 0.02, "N12": -1.37, "C13": 0.36, "I17": -0.47}, "work_function_eV": {"clean": 5.22, "with_it": 3.71}, "d_band_centre_of_the_bonded_atoms_when_clean_eV": -1.69, "largest_move_of_a_slab_atom_Å": 0.14, "wavenumbers_cm-1": "11 30 36 50 56 61 83 101 103 104 112 137 178 203 234 271 277 333 515 558 590 591 800 935 1009 1066 1088 1107 1127 1139 1256 1348 1383 1402 1415 1428 1441 1442 1444 1448 1495 1509 2897 2899 2945 2946 2949 2994 2994 3017 3053", "poses_and_their_eV_above_it_on_the_structures_mesh": [["Al to 2 Al and 1 Ir; I to 1 Ir", 0.0], ["Al to 1 Ir; I to 1 Ir", 0.0]], "structure_Å": "Al1 0.00 0.00 2.13; C2 -0.54 -2.61 3.88; H3 -1.07 -2.64 4.85; H4 -1.24 -2.94 3.10; H5 0.28 -3.35 3.91; N6 -0.08 -1.28 3.55; C7 0.93 -0.64 4.16; C8 1.71 -1.19 5.32; H9 2.12 -0.38 5.93; H10 2.56 -1.78 4.93; H11 1.09 -1.84 5.94; N12 1.18 0.52 3.55; C13 2.27 1.41 3.87; H14 2.11 1.93 4.83; H15 3.25 0.89 3.91; H16 2.34 2.17 3.08; I17 -2.33 1.64 2.49; Al(s) -0.39 2.17 -0.13; Al(s) -2.18 -0.37 -0.13; Ir(s) 0.43 -0.31 -0.19; Ir(s) -3.04 2.14 -0.17"}, "doubts": ["Some of these results are doubtful; see the notes after them."], "notes_on_the_results": {"doubts": ["In DFT 1 of its 6 starts didn't stay whole, and the lowest of those became Al(Me-amd)* + I*, so this minimum may be a high and short-lived one, whose energy is no guide to how strongly the face binds it."]}, "run_times": ["a search for a fragment's poses with the learned potential PET-MAD (81 atoms): 788 s on 16 vCPUs (Intel Xeon).", "relaxations with a learned potential, and not DFT (81 atoms): 24 s on one shared H100.", "rev-vdW-DF2 relaxation of a slab, 7 runs (64 to 81 atoms): 18 to 737 s each on 16 vCPUs (AMD EPYC, Intel Xeon).", "rev-vdW-DF2 single point on a slab, with a search for lower electronic states, 4 runs (64 to 81 atoms): 13 to 431 s each on 16 vCPUs (AMD EPYC, Intel Xeon).", "r²SCAN+rVV10 single point on a slab, with a search for lower electronic states, 2 runs (64 to 81 atoms): 79 to 327 s each on 16 vCPUs (AMD EPYC, Intel Xeon).", "optB88-vdW single point on a slab, with a search for lower electronic states, 2 runs (64 to 81 atoms): 30 to 114 s each on 16 vCPUs (AMD EPYC, Intel Xeon).", "RPBE single point on a slab, with a search for lower electronic states, 2 runs (64 to 81 atoms): 19 to 26 s each on 16 vCPUs (AMD EPYC).", "rev-vdW-DF2 force constants of an adsorbate by finite differences in the DFT code, 3 runs (81 atoms): 297 to 606 s each on 16 vCPUs (AMD EPYC)."]}